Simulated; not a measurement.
{"material": "Pnma ZrGe(001) on P-3m1 HfTe₂(0001)", "family": "joints between two conductors", "design": {"substrate": "HfTe2", "film": "ZrGe", "fit": 1}, "method": "One abrupt interface between two stoichiometric slabs in vacuum, at 0 K, with the film strained to the substrate. Indices are on the axes of each space group's standard setting. Each crystal was relaxed beforehand in r²SCAN+rVV10 in VASP. The learned potential PET-MAD ranked its faces and endings, and with D3 chose the arrangement, and but for magnetic metals and some other magnets set the film's thinning and inner displacements and each slab's far face, which DFT holds as they are. r²SCAN+rVV10 in our DFT code (PAW, 480 eV, dipole correction) relaxed up to 6 Å on each side of the interface, and the same atoms of each slab alone, for up to three pairs of endings. The values are those of the pair with the highest work of separation less the cost of its two cuts, which is the potential's less what the bare slabs gain in DFT.", "check_against_measurements": {"summary": "The works were compared with published values for 30 pairs. The 6 pairs of solid elements, whose values rest on estimated surface energies, were 0.27 J/m² off (root mean square), but the 24 of a metal on a carbide, nitride or boride, mostly measured as liquid drops and then raised by 28% (the median by which the solid metals' calculated surface energies exceed their liquids' measured surface tensions), were 1.3 J/m² too high on average, and their differences hardly beat predicting none (1.15 against 1.26 J/m²). The work functions of 41 faces, nearly all of elements, were 0.31 eV off, and 0.11 eV too low on average. Works between other compounds, and the distance, are unchecked. About a fifth of the library was added after this comparison: most of its magnets, ordered alloys and semimetals, every crystal of over 24 atoms, and those with Pr, Nd or a noble gas.", "properties": {"work of separation": {"bar": "missed, with an error in a change of 1.18 J/m², against a bar of 0.45 and 1.44 for predicting no change", "least_change_taken_as_resolved": "1.45 J/m²"}, "contact potential": {"bar": "missed, with an error in a change of 0.41 eV, against a bar of 0.30 and 0.82 for predicting no change", "least_change_taken_as_resolved": "0.45 eV"}}}, "warnings": ["Nothing tests how far the two crystals would react in time, or whether this interface could be grown. Other faces, endings or oxygen contents can give very different values."], "caution": "Some of these results are doubtful; see the notes after them.", "substrate": {"formula": "HfTe2", "space_group": "P-3m1", "lattice_lengths_A": [3.964, 3.964, 6.768], "face": "(0001)", "cells_in_the_ending": 1, "outer_planes_before_relaxing": "Te, Hf at 1.7 Å", "on_the_relaxed_bare_face": "each element's outermost atom lies at a depth of 0.0 Å for Te and 1.8 Å for Hf", "bare_work_function_eV": 4.85}, "film": {"formula": "ZrGe", "space_group": "Pnma", "lattice_lengths_A": [7.081, 3.903, 5.399], "face": "(001)", "cells_in_the_ending": 1, "outer_planes_before_relaxing": "ZrGe, ZrGe at 1.2 Å, ZrGe at 2.8 Å", "on_the_relaxed_bare_face": "each element's outermost atom lies at a depth of 0.0 Å for Ge and 0.1 Å for Zr", "note": "The lattice lengths are the unstrained crystal's, and the bare levels the strained film's.", "bare_work_function_eV": 3.94}, "fit": "1 cell of ZrGe(001) on 2 of HfTe₂(0001), with [010] along [11-20], in 27.2 Å² and 32 atoms; the film is strained by +1.6% and −3.0% in the plane and +0.2% along its normal", "values": {"work_of_separation_J_per_m2": 0.89, "shortest_distance_across_A": 2.85, "contact_potential_eV": -0.91}, "standard_errors": {}, "definitions": {"work_of_separation_J_per_m2": "The energy to part the interface into two relaxed slabs, with the film still strained.", "shortest_distance_across_A": "The shortest distance between an atom of the substrate and one of the film.", "contact_potential_eV": "The film's work function less the substrate's, on the bare faces that join."}, "search": ["the learned potential PET-MAD, with D3's dispersion, relaxed 32 placings, and has a work of separation of 0.98 J/m² for this one", "HfTe₂ ends, before relaxing and in one cell of its face, in Te, Hf at 1.7 Å", "ZrGe ends, before relaxing and in one cell of its face, in ZrGe, ZrGe at 1.2 Å, ZrGe at 2.8 Å"], "other_endings": [], "bonding": "shortest distance across 2.85 Å (Ge–Te, the film's atom first); contacts within 1.17 times their covalent radii and 0.7 Å of both atoms' shortest: Ge–Te 3.7 per nm² at 2.85 Å, Zr–Te 14.7 per nm² at 3.07–3.29 Å", "structure": {"cell_A": [[3.964, 0.0, 0.0], [0.0, 6.866, 0.0], [0.0, 0.0, 38.4]], "symbols": "Te Hf Te Te Hf Te Te Hf Te Te Hf Te Zr Ge Ge Zr Zr Ge Ge Zr Zr Ge Ge Zr Zr Ge Ge Zr Zr Ge Ge Zr", "substrate_atoms": 12, "positions_from_the_learned_potential_A": [[1.98, 1.14, 7.0], [3.96, 6.86, 8.75], [3.96, 2.29, 10.5], [1.97, 1.15, 13.9], [3.96, 6.68, 15.49], [3.95, 2.25, 17.1], [3.96, 4.57, 7.0], [1.98, 3.42, 8.75], [1.98, 5.72, 10.5], [3.95, 4.55, 13.66], [1.97, 3.6, 15.48], [1.97, 5.72, 17.43], [1.97, 6.33, 31.31], [3.95, 4.53, 31.4], [3.96, 1.26, 30.8], [1.97, 3.06, 30.21], [3.95, 5.51, 28.76], [1.97, 0.55, 28.71], [1.97, 3.95, 27.61], [3.95, 2.05, 27.52], [1.97, 6.48, 26.08], [3.95, 4.59, 25.97], [3.95, 1.16, 24.92], [1.97, 3.05, 24.81], [3.95, 5.49, 23.37], [1.97, 0.49, 23.23], [1.97, 3.97, 22.19], [3.95, 2.1, 22.2], [1.97, 6.48, 20.58], [3.95, 4.59, 20.51], [3.95, 1.13, 19.71], [1.97, 3.06, 19.33]], "relaxed_positions_A": [[1.98, 1.14, 7.0], [3.96, 6.86, 8.75], [3.96, 2.29, 10.5], [1.97, 1.15, 13.85], [3.95, 6.74, 15.46], [3.95, 2.26, 17.12], [3.96, 4.57, 7.0], [1.98, 3.42, 8.75], [1.98, 5.72, 10.5], [3.95, 4.55, 13.69], [1.97, 3.57, 15.5], [1.97, 5.74, 17.41], [1.97, 6.34, 31.33], [3.96, 4.55, 31.42], [3.96, 1.28, 30.82], [1.98, 3.08, 30.23], [3.96, 5.52, 28.78], [1.97, 0.56, 28.73], [1.97, 3.97, 27.63], [3.96, 2.06, 27.54], [1.97, 6.5, 26.1], [3.95, 4.61, 25.99], [3.95, 1.18, 24.94], [1.97, 3.07, 24.83], [3.95, 5.49, 23.38], [1.97, 0.5, 23.22], [1.97, 3.98, 22.18], [3.95, 2.09, 22.21], [1.97, 6.5, 20.58], [3.95, 4.62, 20.44], [3.95, 1.14, 19.73], [1.97, 3.06, 19.32]], "largest_force_eV_per_A": 0.012}, "notes_on_the_results": {"warnings": ["HfTe₂ has few states at its Fermi level, which its faces, strain or doping can therefore move, and it's calculated without spin–orbit coupling."]}, "run_times": ["structure search with the learned potential PET-MAD and D3 (32 atoms): 81 s on 16 vCPUs (Intel Xeon).", "r²SCAN+rVV10 relaxation of a slab in our DFT code, 3 runs (12 to 32 atoms): 14 to 43 s each on 16 vCPUs (AMD EPYC, Intel Xeon).", "r²SCAN+rVV10 single point of a slab in our DFT code, 3 runs (12 to 32 atoms): 45 to 235 s each on 16 vCPUs (AMD EPYC, Intel Xeon)."]}